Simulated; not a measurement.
{"reaction": "Ge(NEt2)2 → GeH(NEt2) + EtN=CHMe", "what": "β-Hydride elimination from NEt2 in bis(diethylamido)germanium, in the gas", "ligands": {"NEt2": "diethylamido"}, "about": "Each species is calculated as one uncharged molecule in vacuum, in its lowest form found, whatever its form in a real solid, liquid or vapour. Molecules are chosen to fill series, and some have never been made.", "series": ["β-Hydride elimination from NEt2 in M(NEt2)2, in the gas", "β-Hydride elimination from X in GeX2, in the gas"], "method": {"program": "The DFT code, in Gaussian basis sets, with all electrons and scalar relativity (X2C).", "structures": "Shapes, conformers and spins were searched with the learned potential OrbMol-v2. The lowest few of each spin were then relaxed in PBE0-D3(BJ), which also gave the harmonic vibrations. That used x2c-TZVPPall on C and H, and the energies' basis on other atoms.", "energies": "Single points on those structures, each with a search for lower electronic states, in x2c-TZVPPall (quadruple zeta from K on) with added diffuse functions, and with no counterpoise correction. Open shells are unrestricted, and so is a singlet where that lowers it. Each species has the spin that is lowest in ωB97M-V, which is the main method. ωB97M(2) is a double hybrid.", "CCSD(T)": "On restricted Hartree–Fock orbitals, in x2c-TZVPPall, plus MP2's change on going to x2c-QZVPPall with added diffuse functions. Hf to Hg instead have cc-pwCVTZ-PP and cc-pwCVQZ-PP, with core potentials. The valence is correlated, with any shells just under it, and the rest is frozen. It isn't extrapolated to a complete basis.", "thermal_terms": "An ideal gas at 1 bar, of rigid rotors with PBE0-D3(BJ)'s unscaled harmonic vibrations. The entropy of modes under about 100 cm⁻¹ is damped by Grimme's formula. Only one conformer counts, so entropies and free energies of floppy molecules are rough. All the methods share these terms, and the spin–orbit shift.", "charges_and_bond_orders": "Intrinsic charges and spin populations come from the DFT code's own form of intrinsic atomic orbitals, and bond orders are Wiberg–Mayer indices in similar orbitals.", "spin_orbit_coupling": "Only degenerate radicals' first-order lowering is counted, from their PBE0 orbitals, or for a free atom from the DFT code's built-in PBE atom."}, "check_against_measurements": "This kind of step is unchecked, as the check had no such case. On 16 measured enthalpies of reductive elimination (of H2, CH4, SiH4 or a halogen, mostly from groups 13 and 14), ωB97M-V is off by a mean of 11 kJ/mol (3.7%), and passes the marks that were set beforehand.", "check_of_the_search": "Of 139 random reactions that were searched again, with 2.5 times the effort and other random starts, 0 of 263 species and 2 of 32 saddles came out over 4 kJ/mol lower. The largest fall in a barrier was 41 kJ/mol (13%). The reaction enthalpies moved by a mean of 0.1 kJ/mol (0.04%). That leaves out 1 whose repeat hadn't ended.", "products_less_reactants": {"enthalpy_at_298_K_kJ_per_mol": {"ωB97M-V": 112.0, "PBE0-D3(BJ)": 119.5, "r²SCAN-D4": 114.7, "ωB97M(2)": 115.1, "CCSD(T)": 112.5}, "agreement": "The 5 values agree on its sign. They span 7 kJ/mol, or 7% of ωB97M-V's.", "its_parts_kJ_per_mol": {"ωB97M-V electronic energy": 130.9, "spin–orbit shift": 0.0, "PBE0-D3(BJ) zero-point energy": -19.9, "heating to 298 K": 1.0}, "PBE0-D3(BJ)_entropy_at_298_K_J_per_mol_K": 198, "ωB97M-V_Gibbs_energy_at_1_bar_kJ_per_mol": {"298 K": 53, "500 K": 11, "700 K": -32}, "D3(BJ)_dispersion's_part_of_PBE0's_value_kJ_per_mol": 20.3}, "barrier": {"path": "One step, in the reactant's spin, in which a hydrogen moves from the ligand's β carbon to the centre, through a four-membered ring. No other mechanism was searched, and one may be faster.", "search": "It's the lowest found in 48 tries with the learned potential OrbMol-v2, refined in PBE0-D3(BJ). Only the potential's own saddle, which lies close by, was followed downhill to both sides.", "check_against_measurements": "This reaction counts as unchecked, as the check had too few cases like it. A check on 9 measured activation energies (of β-hydride elimination from alkyls of B, Al and Ga, and of the decay of SiH4, Si2H6 and GeH4) missed its marks, as only 5 gave a saddle in PBE0. With ωB97M-V added for such saddles, 9 of the same cases give one, and ωB97M-V is off by a mean of 10 kJ/mol (6.3%), and most on Si2H6, whose saddle lies under its products. Its changes between like molecules are 83% off, and too few are clear for a verdict.", "from_the_separate_reactants_to_the_saddle_without_tunnelling": {"enthalpy_at_298_K_kJ_per_mol": {"ωB97M-V": 134.9, "PBE0-D3(BJ)": 127.8, "r²SCAN-D4": 117.0, "ωB97M(2)": 137.6, "CCSD(T)": 135.7}, "agreement": "The 5 values agree on its sign. They span 21 kJ/mol, or 15% of ωB97M-V's.", "its_parts_kJ_per_mol": {"ωB97M-V electronic energy": 154.3, "spin–orbit shift": 0.0, "PBE0-D3(BJ) zero-point energy": -19.6, "heating to 298 K": 0.1}, "PBE0-D3(BJ)_entropy_at_298_K_J_per_mol_K": 1, "ωB97M-V_Gibbs_energy_at_1_bar_kJ_per_mol": {"298 K": 135, "500 K": 134, "700 K": 134}, "D3(BJ)_dispersion's_part_of_PBE0's_value_kJ_per_mol": 0.9}, "saddle_in_PBE0-D3(BJ)": {"imaginary_wavenumber_cm⁻¹": 666, "breaking": [{"bond": "C–H", "length_Å": 1.689, "order": 0.24}, {"bond": "Ge–N", "length_Å": 2.099, "order": 0.56}], "forming": [{"bond": "Ge–H", "length_Å": 1.693, "order": 0.63}], "moving_hydrogen's_intrinsic_charge_e": -0.08, "centre's_intrinsic_charge_e": 0.49, "atoms_Å": "Ge 0.000 0.000 0.000; C -4.290 0.423 0.536; C -2.888 0.540 -0.034; N -1.930 -0.174 0.806; C -1.474 0.518 1.858; C -1.057 -0.192 3.102; H -4.569 -0.626 0.645; H -4.356 0.893 1.519; H -5.015 0.909 -0.120; H -2.855 0.100 -1.033; H -2.623 1.602 -0.146; H 0.047 1.036 1.339; H -1.798 1.557 1.979; H -1.957 -0.467 3.661; H -0.523 -1.107 2.856; H -0.437 0.442 3.735; C 3.308 -1.700 1.063; C 1.951 -1.384 1.677; N 0.846 -1.462 0.752; C 0.435 -2.782 0.326; C -0.371 -3.552 1.364; H 4.098 -1.632 1.815; H 3.536 -0.999 0.258; H 3.335 -2.708 0.647; H 1.785 -2.052 2.536; H 1.975 -0.372 2.093; H 1.306 -3.377 0.023; H -0.175 -2.677 -0.579; H -1.298 -3.023 1.590; H 0.190 -3.677 2.292; H -0.623 -4.549 0.995"}}, "rates": {"method": "Transition-state theory for this one path, with no tunnelling or recrossing. It's capped where the step or its reverse would outrun the collisions of hard spheres 5 Å across. It's the forward rate alone, in the high-pressure limit, so a small molecule at a reactor's pressure can be far slower, and a surface far faster. The rates aren't checked against measurements, and an error of 10 kJ/mol changes one 8-fold at 300 °C. The methods share their entropies, whose error can be tenfold too, and isn't in the spread.", "200 °C": {"log10_of_the_rate_per_s": {"ωB97M-V": -1.8, "PBE0-D3(BJ)": -1.1, "r²SCAN-D4": 0.1, "ωB97M(2)": -2.1, "CCSD(T)": -1.9}, "spread_across_methods_in_powers_of_ten": 2.3, "in_ωB97M-V": {"set_by": "the saddle", "ΔH_kJ_per_mol": 135, "log10_of_the_prefactor_of_exp(−ΔH/RT)_per_s": 13.1}}, "300 °C": {"log10_of_the_rate_per_s": {"ωB97M-V": 0.9, "PBE0-D3(BJ)": 1.5, "r²SCAN-D4": 2.5, "ωB97M(2)": 0.6, "CCSD(T)": 0.8}, "spread_across_methods_in_powers_of_ten": 1.9, "in_ωB97M-V": {"set_by": "the saddle", "ΔH_kJ_per_mol": 135, "log10_of_the_prefactor_of_exp(−ΔH/RT)_per_s": 13.2}}, "400 °C": {"log10_of_the_rate_per_s": {"ωB97M-V": 2.8, "PBE0-D3(BJ)": 3.3, "r²SCAN-D4": 4.2, "ωB97M(2)": 2.6, "CCSD(T)": 2.7}, "spread_across_methods_in_powers_of_ten": 1.6, "in_ωB97M-V": {"set_by": "the saddle", "ΔH_kJ_per_mol": 135, "log10_of_the_prefactor_of_exp(−ΔH/RT)_per_s": 13.3}}}, "species": [{"species": "Ge(NEt2)2", "name": "bis(diethylamido)germanium", "formula": "C8H20GeN2", "spin": "singlet", "spins_tried": ["singlet", "triplet"], "starts_relaxed": {"by the learned potential": 54, "by DFT, until clearly higher": 4}, "in_PBE0-D3(BJ)": {"bonds_to_the_centre": [{"ligand": "NEt2", "count": 2, "distances_Å": {"Ge–N": 1.846}, "bond_order": 1.06, "relaxed_force_constant_N_per_m": 318, "ligand's_intrinsic_charge_e": -0.26}], "angles_degrees": {"N–Ge–N": [104]}, "centre's_charge_e": {"intrinsic": 0.51, "Bader": 1.05}, "dipole_moment_D": 1.23, "highest_filled_level_eV": -5.76, "orbital_gap_eV": 4.8, "zero_point_energy_kJ_per_mol": 731.3, "entropy_at_298_K_J_per_mol_K": 515, "strongest_harmonic_infrared_bands_[cm⁻¹,km/mol]": [[1042, 139], [1238, 107], [1404, 113], [3010, 87], [3123, 172]], "atoms_Å": "Ge 0.000 0.000 0.000; C -3.146 0.744 -2.517; C -1.830 1.274 -1.968; N -1.523 0.837 -0.623; C -2.429 1.305 0.411; C -2.567 2.816 0.509; H -3.170 -0.348 -2.502; H -3.997 1.101 -1.934; H -3.291 1.077 -3.547; H -1.008 0.977 -2.619; H -1.852 2.370 -2.005; H -3.423 0.857 0.284; H -2.058 0.922 1.369; H -1.588 3.285 0.633; H -3.039 3.246 -0.375; H -3.185 3.080 1.369; C 2.889 -0.566 -2.497; C 2.050 -1.245 -1.426; N 0.643 -0.899 -1.478; C -0.088 -1.383 -2.630; C 0.036 -2.882 -2.862; H 3.942 -0.836 -2.390; H 2.801 0.520 -2.422; H 2.574 -0.861 -3.500; H 2.187 -2.331 -1.491; H 2.428 -0.952 -0.440; H 0.214 -0.856 -3.547; H -1.141 -1.151 -2.473; H -0.236 -3.436 -1.962; H 1.046 -3.177 -3.150; H -0.634 -3.185 -3.669"}}, {"species": "GeH(NEt2)", "name": "(diethylamido)hydridogermanium", "formula": "C4H11GeN", "spin": "singlet", "spins_tried": ["singlet", "triplet"], "starts_relaxed": {"by the learned potential": 38, "by DFT, until clearly higher": 6}, "in_PBE0-D3(BJ)": {"bonds_to_the_centre": [{"ligand": "H", "count": 1, "distances_Å": {"Ge–H": 1.599}, "bond_order": 0.96, "relaxed_force_constant_N_per_m": 200, "ligand's_intrinsic_charge_e": -0.14}, {"ligand": "NEt2", "count": 1, "distances_Å": {"Ge–N": 1.818}, "bond_order": 1.26, "relaxed_force_constant_N_per_m": 371, "ligand's_intrinsic_charge_e": -0.15}], "angles_degrees": {"H–Ge–N": [93]}, "centre's_charge_e": {"intrinsic": 0.29, "Bader": 0.88}, "dipole_moment_D": 1.8, "highest_filled_level_eV": -6.43, "orbital_gap_eV": 4.82, "zero_point_energy_kJ_per_mol": 383.4, "entropy_at_298_K_J_per_mol_K": 383, "strongest_harmonic_infrared_bands_[cm⁻¹,km/mol]": [[1057, 50], [1213, 49], [1850, 387], [3049, 54], [3127, 73]], "atoms_Å": "Ge 0.000 0.000 0.000; H 1.597 -0.040 -0.072; C -1.870 -3.291 -0.159; C -1.438 -2.266 0.877; N -0.121 -1.703 0.624; C 0.989 -2.580 0.958; C 1.316 -2.586 2.443; H -1.179 -4.133 -0.212; H -1.920 -2.831 -1.148; H -2.857 -3.688 0.086; H -1.461 -2.718 1.876; H -2.161 -1.446 0.894; H 0.763 -3.600 0.627; H 1.863 -2.252 0.396; H 0.457 -2.888 3.045; H 1.623 -1.590 2.765; H 2.130 -3.283 2.653"}}, {"species": "EtN=CHMe", "name": "N-ethylethanimine", "formula": "C4H9N", "smiles": "CC=NCC", "spin": "singlet"}], "run_times": ["search over shapes, conformers and spins, with the learned potential OrbMol-v2, 3 runs (14 to 31 atoms): 39 to 280 s each on 4 vCPUs (AMD EPYC).", "PBE0-D3(BJ) relaxations and vibrations, in the DFT code (31 atoms): 510 s on 16 vCPUs (AMD EPYC).", "single points in four functionals, with PBE0's charges and bond orders, in the DFT code, 2 runs (31 atoms): 180 to 190 s each on 16 vCPUs (AMD EPYC).", "PBE0-D3(BJ) relaxations and vibrations, in the DFT code (17 atoms): 231 s on 8 vCPUs (AMD EPYC).", "single points in four functionals, with PBE0's charges and bond orders, in the DFT code (17 atoms): 144 s on 8 vCPUs (AMD EPYC).", "PBE0-D3(BJ) relaxations and vibrations, in the DFT code (14 atoms): 23 s on 4 vCPUs (AMD EPYC).", "single points in four functionals, with PBE0's charges and bond orders, in the DFT code (14 atoms): 47 s on 4 vCPUs (AMD EPYC).", "CCSD(T) in a triple-zeta basis, and MP2 in a quadruple-zeta one, in the DFT code, 2 runs (31 atoms): 53 to 59 s each on one H200.", "CCSD(T) in a triple-zeta basis, and MP2 in a quadruple-zeta one, in the DFT code, 2 runs (14 to 17 atoms): 19 to 203 s each on 16 vCPUs (AMD EPYC).", "search for the saddle point, with the learned potential OrbMol-v2 (31 atoms): 953 s on 4 vCPUs (AMD EPYC).", "PBE0-D3(BJ) saddle search and vibrations, in the DFT code (31 atoms): 195 s on 16 vCPUs (AMD EPYC)."]}